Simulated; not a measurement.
{"formula": "Sr6NiZn", "space_group": "Amm2", "property": "vacancy", "of": {"defect": "Ni vacancy", "charge": 0}, "method": {"name": "r²SCAN supercell, relaxed in a fixed cell", "program": "dft", "known_error": "In 25 pure metals the vacancy's energy was 0.3 eV from the measured one on average and up to 1.1 eV off; no alloy or metallic compound was checked, and of magnetic compounds only two oxides, whose O vacancies were 0.3 and 0.9 eV too high."}, "caution": "The crystal's structure or ground state is in some doubt; see the notes after the results.", "values": {"formation_energy_with_its_atom_put_in_its_element_eV": null, "element_as": null, "change_of_net_moment_muB": null}, "structure": {"cell": {"a": 4.259, "b": 11.62, "c": 14.557}, "sites": [["Sr", "2a", 0, 0, 0], ["Sr", "2b", 0.5, 0, 0.2443], ["Sr", "4d", 0, 0.1835, 0.7498], ["Sr", "4e", 0.5, 0.1718, 0.5023], ["Ni", "2a", 0, 0, 0.6017], ["Zn", "2b", 0.5, 0, 0.6724]], "relaxed_in": "r²SCAN", "starting_structure": "a calculated one from the Alexandria database"}, "ground_state": {"method": "r²SCAN", "program": "dft", "energy_above_hull_meV_per_atom": 68, "magnetic_order": "ferromagnetic", "kind_of_order_is_decided_in_this_method": false}, "notes_on_the_results": {"notes": ["Its energy isn't settled. Of the 37 atoms over 5.2 Å away, it moves 13 by more than the 0.5 Å that is allowed. The largest such move is Sr's 2.18 Å, so the supercell may be too small for it, or the crystal unstable. The crystal itself has a lower form, into which the defect lets it relax. With the atom put back, the supercell of 48 atoms relaxes to 44 meV per atom under the crystal, or 2.13 eV in all. There Sr has moved furthest, by 1.14 Å, and to within 0.1 Å the space group is Pmn2_1. In a supercell of 48 atoms that repeats every 11.6 Å, the calculation gave 0.62 eV for the vacancy, against ferromagnetic fcc Ni (space group Fm-3m). The vacancy is set against the supercell relaxed without it, which lies 2.13 eV under the undistorted crystal. The cell's net moment changed by −1.61 μB. A lone vacancy's energy in this crystal may be very different, so nothing here counts as a value. A learned potential (PET-OMat) gave DFT its first guess.", "The remaining notes are on the crystal's structure and ground state.", "The magnetic order is undecided, since no order with opposed spins was tried. DFT often gives a metal weak moments that the real one lacks, so this one's may not be real."]}, "run_times": {"this_property": ["The learned potential PET-OMat, relaxations of a supercell with a vacancy (47 atoms, 1 defect position): 71 s on 16 vCPUs (AMD EPYC).", "r²SCAN relaxation in a fixed cell, 4 runs (8 k-points, spin-polarised): from 3.5 min (47 atoms, 4 steps) to 33 min (48 atoms, 15 steps) on 16 vCPUs (Intel Xeon), summing to 62 min.", "r²SCAN single point, 5 runs (spin-polarised): from 2.9 min (8 atoms, 432 k-points) to 48 min (47 atoms, 72 k-points) on 16 vCPUs (Intel Xeon), summing to 2.0 h.", "r²SCAN single point (8 atoms, 48 k-points, spin-polarised): 74 s on 4 vCPUs (Intel Xeon).", "Together these used 48 vCPU-hours.", "Its runs, timed or not, include those on the perfect crystal, but not any shared ones behind its element's energy."]}}